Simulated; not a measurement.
{"formula": "Ag2Au3", "space_group": "P4/m", "property": "orbital make-up of the electronic states", "method": {"name": "r²SCAN, with Löwdin's projections of the states", "program": "our DFT code", "known_error": "In our tests on 61 crystals, our DFT code and VASP agreed within 0.05 eV on a centre and 1 point on a share nine times in ten, but another choice of orbitals often changes a share by 10 to 60% of itself, and typically moves a centre by 0.1 eV, or by 0.3 for an early metal's d and 0.7 for a metal's p."}, "notes": ["Our DFT code projects the states on free atoms' orbitals, made orthogonal by Löwdin's method, and our own script averages over energy, so counts and shares are approximate.", "A shell's centre is the mean energy of the middle 80% of its filled states, over all its element's atoms, and its marks are the means around their 10% and 90% points. Its count includes its share of the bonds, so a formally empty shell has one too.", "Energies are from the Fermi level, and states are counted down to −12 eV. A shell may have gaps between its marks, so its centre is a mean and needn't be a level. Weight in a distant band can pull a mark far out, and the centre too.", "Densities of states are of both spins, and are converged to about 5%, except beside narrow peaks and in dips. Those at the Fermi level are averaged over about 0.1 eV, so beside a steep edge they take in its tail.", "These states are calculated without spin–orbit coupling, which would split Au 5d."], "caution": "Some of these results are doubtful; see the notes after them.", "values": {"filled_shells": {"Ag 4d": {"electrons_per_atom": 9.9, "centre_eV": -4.62, "lower_mark_eV": -6.3, "upper_mark_eV": -2.9}, "Au 5d": {"electrons_per_atom": 9.8, "centre_eV": -4.32, "lower_mark_eV": -6.3, "upper_mark_eV": -2.5}}, "states_at_the_fermi_level_per_eV_per_atom": 0.25, "mean_states_per_eV_per_atom_in_ranges_from_the_fermi_level": {"−1.5 to 0 eV": 0.24, "−0.3 to 0 eV": 0.26, "0 to 0.3 eV": 0.25, "0 to 1.5 eV": 0.26}, "shares_at_the_fermi_level_percent": {"Au 5d": 19, "Ag 4d": 6, "the rest": 75}, "states_at_the_fermi_level_per_eV_per_atom_of_its_element": {"Ag 4d": 0.041, "Au 5d": 0.078}}, "structure": {"cell": {"a": 6.458, "c": 4.169}, "sites": [["Ag", "4j", 0.2002, 0.4002, 0], ["Au", "1a", 0, 0, 0], ["Au", "1d", 0.5, 0.5, 0.5], ["Au", "4k", 0.1006, 0.699, 0.5]], "relaxed_in": "r²SCAN", "starting_structure": "a calculated one from the Alexandria database"}, "ground_state": {"method": "r²SCAN", "program": "our DFT code", "energy_above_hull_meV_per_atom": 0, "magnetic_order": "none"}, "notes_on_the_results": {"notes": ["Within 1.5 eV of the Fermi level the density of states, per eV and atom and averaged over about 0.1 eV, is highest (0.28) at +0.40 eV. Within 1.5 eV of the Fermi level it is lowest (0.22) at −0.60 eV.", "The rest of the states lies in shells that aren't named, such as most elements' outer s, or in no orbital, as between the atoms. At the Fermi level it is so large that the named shells are a poor description. Most metals' empty p shells aren't projected on, so their neighbours' counts and shares take in part of that weight."]}, "run_times": {"this_property": ["Our DFT code, r²SCAN single point with density of states (10 atoms, 324 k-points, 1,600-point k-mesh for the density of states): 17 s on 16 vCPUs (AMD EPYC)."]}}